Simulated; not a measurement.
{"formula": "K2ThF6", "space_group": "P-62m", "property": "Raman spectrum", "method": {"name": "harmonic modes at Γ, from force constants, Born charges and Raman tensors by perturbation theory in r²SCAN, with Placzek's formula for a powder's areas at 532 nm and 300 K, off resonance", "program": "The DFT code, with our own scripts for the modes, their symmetries and their areas", "known_error": "In our tests on 40 insulators, half of 110 measured Raman lines were met within 1.4%, and nine in ten within 7%; the line of largest area was the one that is measured strongest in 8 of 10 crystals (whose spectra we took from memory), and no efficiency was set against a measured one."}, "notes": ["Strongest means of largest area. Widths aren't calculated, and a narrow line may stand taller.", "Only a few kinds of bond are examined in naming a mode's motion, so it may also stretch others.", "Polar modes are given at their transverse frequencies, with only the Raman area that is scattered within about 15 cm⁻¹ of those. Their longitudinal and oblique waves scatter at other frequencies, and are left out of the lines, the total and the shares.", "The vibrations are calculated without spin–orbit coupling, which can shift them with such heavy atoms.", "Stability away from Γ wasn't calculated.", "The remaining notes are on the crystal's structure and ground state.", "The gap of a halide in r²SCAN is typically 25 to 35% too narrow, by our tests."], "caution": "Some of these results are doubtful; see the notes after them.", "structure": {"cell": {"a": 6.56, "c": 3.819}, "sites": [["K", "2c", "1/3", "2/3", 0], ["Th", "1b", 0, 0, 0.5], ["F", "3f", 0.2298, 0, 0], ["F", "3g", 0.6506, 0, 0.5]], "relaxed_in": "r²SCAN", "starting_structure": "a calculated one from the Materials Project"}, "values": {"lines_allowed_by_symmetry": 10, "strongest_line_cm-1": 446, "strongest_line_percent_of_area": 34, "strongest_line_efficiency_1e-9_per_cm_per_sr": 17, "total_efficiency_1e-9_per_cm_per_sr": 49, "lines": [{"frequency_cm-1": 146, "symmetry": "E′", "area_percent_of_strongest": 44, "kinetic_energy_and_motion": "F 56%, K 44%"}, {"frequency_cm-1": 161, "symmetry": "E′", "area_percent_of_strongest": "<1", "kinetic_energy_and_motion": "K 83%"}, {"frequency_cm-1": 183, "symmetry": "E″", "area_percent_of_strongest": 5, "kinetic_energy_and_motion": "F 100%"}, {"frequency_cm-1": 184, "symmetry": "E′", "area_percent_of_strongest": 6, "kinetic_energy_and_motion": "K 51%, F 41%"}, {"frequency_cm-1": 274, "symmetry": "E″", "area_percent_of_strongest": 67, "kinetic_energy_and_motion": "F 100%; stretches Th–F"}, {"frequency_cm-1": 276, "symmetry": "E′", "area_percent_of_strongest": 3, "kinetic_energy_and_motion": "F 82%, Th 16%"}, {"frequency_cm-1": 319, "symmetry": "E′", "area_percent_of_strongest": 26, "kinetic_energy_and_motion": "F 100%; stretches Th–F"}, {"frequency_cm-1": 335, "symmetry": "E′", "area_percent_of_strongest": 3, "kinetic_energy_and_motion": "F 90%; stretches Th–F"}, {"frequency_cm-1": 342, "symmetry": "A1′", "area_percent_of_strongest": 41, "kinetic_energy_and_motion": "F 100%; stretches Th–F"}, {"frequency_cm-1": 446, "symmetry": "A1′", "area_percent_of_strongest": 100, "kinetic_energy_and_motion": "F 100%; stretches Th–F"}], "optical_modes_by_where_symmetry_allows_them": {"Raman": "2A1′ + 2E″", "infrared": "3A2″", "Raman and infrared": "6E′", "neither Raman nor infrared": "A1″ + 2A2′"}, "mean_electronic_permittivity": 2.26}, "ground_state": {"method": "r²SCAN", "program": "dft", "energy_above_hull_meV_per_atom": 0, "magnetic_order": "none"}, "notes_on_the_results": {"notes": ["The line at 274 cm⁻¹ is 67% as strong as the strongest, so the calculation's error could make them change places.", "In the vibration at 446 cm⁻¹, with the largest move of an atom taken as 0.1 Å, the first-order changes of length include +0.06 to +0.09 Å for Th–F (2.29 to 2.43 Å long, and changing most at 2.29) and −0.07 to −0.03 Å for K–F (2.59 to 2.86 Å long, and changing most at 2.59).", "For the three strongest lines, the sites with at least 15% of the kinetic energy are: F1 (57%) and F2 (43%) in the A1′ line at 446 cm⁻¹; F1 (85%) and F2 (15%) in the E″ line at 274 cm⁻¹; F2 (52%) and K (44%) in the E′ line at 146 cm⁻¹. An element's sites are numbered in the structure's order.", "The remaining notes are on the crystal's structure and ground state.", "Learned potentials relaxed some other structures of this formula and put them higher, and DFT didn't calculate them, so one may still be lower."]}, "run_times": {"this_property": ["r²SCAN DFPT Γ-point phonons, permittivity and Born charges with their ground state (9 atoms, 96 k-points, further k-points of its own for the field's response): 13 s on 16 vCPUs (AMD EPYC).", "r²SCAN DFPT Raman tensors and χ⁽²⁾ with their ground state (9 atoms, 36 k-points, 45-point k-mesh for the density and further k-points of its own for the field's response): 15 s on 16 vCPUs (AMD EPYC).", "Together these used 7.5 vCPU-minutes."]}}